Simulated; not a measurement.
{"formula": "Cs2TlYCl6", "space_group": "P2_1/c", "property": "effective masses", "method": {"name": "r²SCAN+rVV10 without spin–orbit coupling or phonons, as the bare bands' conductivity masses, averaged over each edge's carriers at 300 K", "program": "The DFT code and BoltzTraP2 26.3.1", "known_error": "Without spin–orbit coupling, masses in compounds of Tl, Pb, Bi, Po or At can be far off, and in our tests on two lead chalcogenides were about four times the measured ones or more."}, "notes": ["A carrier's mass is the harmonic mean over directions.", "The distance to the next band is the least at one k-point, among the states within 0.1 eV of the edge.", "Spin–orbit coupling on its heavy atoms can change the masses markedly.", "Spin–orbit coupling splits a degenerate valence top, and can make the holes' density-of-states mass lighter.", "Coordinates of k are in the reciprocal axes of the conventional cell.", "The remaining notes are on the crystal's structure and ground state.", "The gap of a halide in r²SCAN+rVV10 is typically 25 to 35% too narrow, by our tests.", "With spin–orbit coupling a gap in r²SCAN+rVV10 is usually too narrow, so it needn't be nearer the real one than the gap without."], "caution": "The crystal's structure or ground state is in some doubt; see the notes after the results.", "structure": {"cell": {"a": 7.576, "b": 8.128, "c": 13.454, "beta": 123.47}, "sites": [["Cs", "4e", 0.2284, 0.0654, 0.7521], ["Tl", "2a", 0, 0, 0], ["Y", "2d", 0.5, 0, 0.5], ["Cl", "4e", 0.177, 0.1728, 0.4666], ["Cl", "4e", 0.2921, 0.7229, 0.4645], ["Cl", "4e", 0.3402, 0.0141, 0.2701]], "relaxed_in": "r²SCAN+rVV10", "starting_structure": "a calculated one from the Alexandria database"}, "values": {"electron_mass_mₑ": 1.1, "electron_masses_by_direction_mₑ": {"along b": 0.73, "at 17° from a": 1.2, "at 17° from the normal to the ab plane": 1.8}, "electron_density_of_states_mass_mₑ": 1.3, "effective_density_of_conduction_states_at_300_K_per_cm3": 3.9e+19, "conduction_bottom_at": "zone-boundary point k = (0.5, 0, 0)", "distance_to_the_next_conduction_band_eV": 0.0, "hole_mass_mₑ": 1.3, "hole_masses_by_direction_mₑ": {"at 19° from the normal to the ab plane": 1.1, "at 19° from a": 1.2, "along b": 1.6}, "hole_density_of_states_mass_mₑ": 2.0, "effective_density_of_valence_states_at_300_K_per_cm3": 7.3e+19, "valence_top_at": "zone-boundary point k = (0, 0.5, 0.5)", "distance_to_the_next_valence_band_eV": 0.0}, "ground_state": {"method": "r²SCAN+rVV10", "program": "dft", "energy_above_hull_meV_per_atom": 16, "magnetic_order": "none"}, "notes_on_the_results": {"notes": ["Two bands meet at the valence top, to within 5 meV.", "The remaining notes are on the crystal's structure and ground state.", "Learned potentials relaxed some other structures of this formula and put them higher, and DFT didn't calculate them, so one may still be lower."]}, "run_times": {"this_property": ["r²SCAN+rVV10 single point with band energies, 6 runs (20 atoms, 18 k-points): from 10 s (bands at 28 k-points) to 90 s (bands at 320 k-points) on 16 vCPUs (Intel Xeon), summing to 3.8 min.", "BoltzTraP2, band interpolation and Boltzmann transport (20 atoms, 8 bands, 463 irreducible k-points): 7 s on 4 vCPUs (AMD EPYC).", "Together these used 62 vCPU-minutes."]}}